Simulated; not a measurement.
{"formula": "Mg5MnS6", "space_group": "C2/m", "property": "band gap", "method": {"name": "HSE06, without phonons or spin–orbit coupling", "program": "dft", "known_error": "In our tests on eight chalcogenides of divalent manganese, HSE06 missed the measured gap by 0.3 eV on average, and was about 1 eV too narrow in the one oxide."}, "notes": ["Whether the gap is direct is judged in the zone of the magnetic cell, which is twice as large as the crystal's primitive cell and folds its bands.", "Excitations within a partly filled d shell can absorb light far below this gap.", "The remaining notes are on the crystal's structure and ground state.", "r²SCAN can choose the wrong magnetic order, or give one to a crystal that really has none."], "structure": {"cell": {"a": 6.372, "b": 11.037, "c": 6.371, "beta": 109.47}, "sites": [["Mg", "2a", 0, 0, 0], ["Mg", "4g", 0, 0.3338, 0], ["Mg", "4h", 0, 0.1668, 0.5], ["Mn", "2d", 0, 0.5, 0.5], ["S", "4i", 0.2499, 0, 0.7498], ["S", "8j", 0.25, 0.3333, 0.7499]], "relaxed_in": "r²SCAN", "starting_structure": "a calculated one from the Alexandria database"}, "values": {"band_gap_eV": 3.46, "gap_type": "direct", "least_direct_gap_eV": 3.46}, "ground_state": {"method": "r²SCAN", "program": "dft", "energy_above_hull_meV_per_atom": 13, "band_gap_eV": 2.72, "magnetic_order": "antiferromagnetic"}, "run_times": {"this_property": ["HSE06 single point with band energies (24 atoms, 24 k-points, bands at 7 k-points, spin-polarised): 83 s on 16 vCPUs (AMD EPYC)."]}}